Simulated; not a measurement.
{"formula": "NaLiNb2Te4", "space_group": "P-3m1", "property": "effective masses", "method": {"name": "r²SCAN without spin–orbit coupling or phonons, as the bare bands' conductivity masses, averaged over each edge's carriers at 300 K", "program": "The DFT code and BoltzTraP2 26.3.1", "known_error": "In our tests against HSE06 with spin–orbit coupling, r²SCAN's mean masses were 8% off for the electrons of 12 semiconductors and 13% off for the holes of nine, which were mostly too light."}, "notes": ["A carrier's mass is the harmonic mean over directions.", "The distance to the next band is the least at one k-point, among the states within 0.1 eV of the edge.", "Coordinates of k are in the reciprocal axes of the conventional cell."], "caution": "The crystal's structure or ground state is in some doubt; see the notes after the results.", "structure": {"cell": {"a": 3.809, "c": 15.416}, "sites": [["Na", "1a", 0, 0, 0], ["Li", "1b", 0, 0, 0.5], ["Nb", "2c", 0, 0, 0.2619], ["Te", "2d", "1/3", "2/3", 0.1475], ["Te", "2d", "1/3", "2/3", 0.3765]], "relaxed_in": "r²SCAN", "starting_structure": "a calculated one from the Open Quantum Materials Database"}, "values": {"electron_mass_mₑ": 0.61, "electron_masses_by_direction_mₑ": {"in the ab plane": 0.74, "along c": 0.44}, "electron_density_of_states_mass_mₑ": 2.0, "effective_density_of_conduction_states_at_300_K_per_cm3": 6.9e+19, "conduction_bottom_at": "near k = (0.19, 0.18, 0)", "distance_to_the_next_conduction_band_eV": 0.42, "hole_mass_mₑ": 0.84, "hole_masses_by_direction_mₑ": {"in the ab plane": 0.92, "along c": 0.73}, "hole_density_of_states_mass_mₑ": 0.84, "effective_density_of_valence_states_at_300_K_per_cm3": 1.9e+19, "valence_top_at": "Γ", "distance_to_the_next_valence_band_eV": 0.42}, "ground_state": {"method": "r²SCAN", "program": "dft", "energy_above_hull_meV_per_atom": 24, "magnetic_order": "none"}, "notes_on_the_results": {"notes": ["The remaining notes are on the crystal's structure and ground state.", "Without spin–orbit coupling, a narrow gap in r²SCAN of a compound of Sb, Te, Hg or Tl can be too wide as well as too narrow."]}, "run_times": {"this_property": ["r²SCAN single point with band energies, 2 runs (8 atoms, 144 k-points): 6 s (bands at 23 k-points) and 11 s (bands at 38 k-points) on 4 vCPUs.", "r²SCAN single point with band energies, 4 runs (8 atoms, 144 k-points): from 6 s (bands at 320 k-points) to 17 s (bands at 257 k-points) on 16 vCPUs, summing to 41 s.", "BoltzTraP2, band interpolation and Boltzmann transport (8 atoms, 4 bands, 482 irreducible k-points): 17 s on 4 vCPUs (AMD EPYC).", "Together these used 13 vCPU-minutes."]}}